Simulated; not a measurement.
{"formula": "YScHf2As4", "space_group": "P2/m", "property": "relaxed structure and formation energy", "method": {"name": "r²SCAN", "program": "dft", "known_error": "On compounds other than oxides and halides in our tests, it missed measured formation enthalpies by 0.06 eV per atom and volumes by 1.6% on average. Its competing phases and elements may have used any of our builds. Put on one zero, their energies agreed within 0.13 meV per atom in nine of ten, but about one magnetic run in fifty ended in another state."}, "notes": ["A learned potential took the relaxation's first steps, and DFT finished it. No distortion of lower symmetry was looked for, except any that an order of spins or orbitals brings, so the crystal may be unstable against one.", "The values with spin–orbit coupling rest on a further run, with no atom moved. All the others leave it out.", "The hull is built from a list of measured and predicted phases of these elements, in the same method. Most of those were relaxed by a learned potential and then loosely by DFT, which in a few left the potential's cell as it was.", "In our tests the cohesive energies of 22 transition metals missed by 0.4 eV per atom on average, and a compound carries its elements' errors in proportion.", "The states at the Fermi level are averaged over about 0.1 eV.", "A label such as Hf1 counts that element's sites, in the structure's order.", "Our list of phases has no other structure of this formula, so none was compared."], "structure": {"cell": {"a": 6.734, "b": 3.888, "c": 6.792, "beta": 109.34}, "sites": [["Y", "1a", 0, 0, 0], ["Sc", "1e", 0.5, 0.5, 0], ["Hf", "1f", 0, 0.5, 0.5], ["Hf", "1g", 0.5, 0, 0.5], ["As", "2m", 0.2536, 0, 0.7422], ["As", "2n", 0.2602, 0.5, 0.2623]], "relaxed_in": "r²SCAN", "before_relaxation": {"source": "a calculated one from the Alexandria database", "space_group": "P2/m", "cell": {"a": 6.749, "b": 3.896, "c": 6.826, "beta": 109.35}, "sites": [["Y", "1a", 0, 0, 0], ["Sc", "1e", 0.5, 0.5, 0], ["Hf", "1f", 0, 0.5, 0.5], ["Hf", "1g", 0.5, 0, 0.5], ["As", "2m", 0.254, 0, 0.7428], ["As", "2n", 0.2604, 0.5, 0.262]]}}, "values": {"formation_energy_eV_per_atom": -1.408, "energy_above_hull_meV_per_atom": 26, "cohesive_energy_eV_per_atom": 5.45, "band_gap_eV": 0.0, "states_at_fermi_level_per_eV_per_atom": 0.4, "unenhanced_sommerfeld_coefficient_mJ_per_K2_per_mol_of_atoms": 0.94, "density_g_per_cm3": 7.82, "volume_Å3_per_atom": 20.97, "magnetic_order": "none", "formation_energy_with_spin_orbit_eV_per_atom": -1.406, "band_gap_with_spin_orbit_eV": 0.0, "states_at_fermi_level_with_spin_orbit_per_eV_per_atom": 0.4, "dimensions_of_bonding": 3, "is_polar": false, "nearest_neighbours_Å": {"Hf–As": 2.7, "Sc–As": 2.77, "Y–As": 2.82}, "neighbours": {"Y": "6 As at 2.82 Å [YAs₆ octahedron]", "Sc": "6 As at 2.77 Å [ScAs₆ octahedron]", "Hf1": "6 As at 2.75 Å [HfAs₆ octahedron]", "Hf2": "6 As at 2.70 Å [HfAs₆ octahedron]", "As1": "3 Hf (1 at 2.70 and 2 at 2.75 Å), 2 Sc at 2.77 Å and 1 Y at 2.82 Å", "As2": "3 Hf (2 at 2.70 and 1 at 2.75 Å), 1 Sc at 2.77 Å and 2 Y at 2.82 Å"}, "shortest_distances_of_other_pairs_Å": {"Y–Sc": 3.89, "Hf–Hf": 3.89, "Y–Y": 3.89, "Sc–Sc": 3.89, "Y–Hf": 3.91, "Sc–Hf": 3.91}, "lowest_mixture_of_other_formulas": [{"formula": "HfAs", "space_group": "P6_3/mmc", "share_of_atoms": 0.45, "formation_energy_eV_per_atom": -1.151, "structure_is_from": "the Materials Project"}, {"formula": "Sc5HfAs6", "space_group": "C2/m", "share_of_atoms": 0.3, "formation_energy_eV_per_atom": -1.54, "structure_is_from": "Alexandria"}, {"formula": "YAs", "space_group": "Fm-3m", "share_of_atoms": 0.25, "formation_energy_eV_per_atom": -1.816, "structure_is_from": "the Materials Project"}], "energy_above_that_mixture_meV_per_atom": 26}, "notes_on_the_results": {"notes": ["Through its 6 As, Y shares edges with 2 Y, 4 Sc and 6 Hf, and corners with 6 Hf. Through its 6 As, Sc shares edges with 4 Y, 2 Sc and 6 Hf, and corners with 6 Hf. Through its 6 As, Hf1 shares edges with 4 Y, 2 Sc and 6 Hf, and corners with 6 Sc. Through its 6 As, Hf2 shares edges with 2 Y, 4 Sc and 6 Hf, and corners with 6 Y.", "The formation energy is relative to hcp Y (ferromagnetic in r²SCAN, unlike the real metal; the moments lower that metal by about 40 meV per Y atom), hcp Sc (ferromagnetic in r²SCAN, unlike the real metal; the moments lower that metal by about 40 meV per Sc atom), hcp Hf and black As (not its usual form).", "No lower state came from starting with parallel or opposed spins."]}, "run_times": {"relaxation_and_ground_state": ["The learned potential PET-MAD, first guess at the structure, which DFT may not use (8 atoms): 13 s on 4 vCPUs (AMD EPYC).", "r²SCAN single point, 9 runs (8 atoms): from 11 s (54 k-points, spin-polarised) to 28 s (200 k-points, spin-polarised, light settings) on 4 vCPUs (AMD EPYC), summing to 2.7 min.", "r²SCAN single point, 5 runs: from 11 s (8 atoms, 540 k-points) to 27 s (16 atoms, 120 k-points, spin-polarised, light settings) on 16 vCPUs (AMD EPYC), summing to 1.7 min.", "r²SCAN relaxation, 2 runs (8 atoms, 4 steps): 9 s (240 k-points) and 22 s (540 k-points) on 16 vCPUs (AMD EPYC).", "r²SCAN single point with band energies (8 atoms, 250 k-points, bands at 326 k-points): 14 s on 16 vCPUs (AMD EPYC).", "r²SCAN single point with density of states (8 atoms, 120 k-points, 960-point k-mesh for the density of states): 11 s on 16 vCPUs (AMD EPYC).", "r²SCAN+SOC single point with density of states (8 atoms, 120 k-points, 960-point k-mesh for the density of states): 35 s on 16 vCPUs (AMD EPYC).", "Together these used 63 vCPU-minutes."]}}